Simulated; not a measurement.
{"formula": "BaCoPuO5", "space_group": "C2/c", "property": "refractive index and optical absorption", "method": {"name": "r²SCAN+U by independent particles, moved to HSE06's gap, without excitons, local fields, phonons or spin–orbit coupling", "program": "dft", "known_error": "We have no test on magnets, and in our tests on 54 other crystals with direct gaps over 1.2 eV, it missed the refractive index measured below the gap by 3% on average."}, "notes": ["Spin–orbit coupling, which is left out, splits a partly filled f shell, and may change the gap and this spectrum markedly.", "The onsets share the error of HSE06's gap. We have no test on such magnets, and in our tests on four magnetic dioxides of actinides HSE06 missed the measured gap by 0.3 eV on average.", "Coordinates of k are in the reciprocal axes of the conventional cell.", "The remaining notes are on the crystal's structure and ground state.", "A partly filled 5f shell has several states in r²SCAN, and a calculation can end in one that is up to 0.1 eV per atom above the lowest, with another gap and another ranking of the magnetic orders.", "r²SCAN puts the filled 5f levels of plutonium too high and the empty ones too low, so the real gap may be much wider than r²SCAN's, as it was by 1.5 to 2 eV in our tests of three dioxides.", "r²SCAN+U can choose the wrong magnetic order, or give one to a crystal that really has none."], "caution": "Some of these results are doubtful; see the notes after them.", "values": {"refractive_index_at_long_wavelengths": 2.23, "electronic_permittivity": 4.97, "refractive_index_at_589_nm": 2.56, "refractive_index_at_589_nm_by_polarisation": {"along b": 2.43, "nearly perpendicular to the bc plane": 2.46, "at 4° from c": 2.78}, "birefringence_at_long_wavelengths": 0.056, "birefringence_at_589_nm": 0.354, "abbe_number": null, "onset_of_direct_absorption_at_1_per_μm_eV": 2.19, "onset_above_band_gap_eV": 0.37, "onset_of_direct_absorption_at_10_per_μm_eV": 2.32, "direct_absorption_at_589_nm_per_μm": 0, "efficiency_of_an_ideal_solar_cell_0.5_μm_thick_by_direct_absorption_percent": 13.6}, "structure": {"cell": {"a": 7.204, "b": 9.79, "c": 7.985, "beta": 113.63}, "sites": [["Ba", "4e", 0, 0.3309, 0.25], ["Co", "4e", 0, 0.6897, 0.25], ["Pu", "4a", 0, 0, 0], ["O", "4e", 0, 0.065, 0.25], ["O", "8f", 0.0917, 0.196, 0.5971], ["O", "8f", 0.206, 0.441, 0.9057]], "relaxed_in": "r²SCAN+U (U = 2.3 eV on Co)", "starting_structure": "a calculated one from the Alexandria database"}, "ground_state": {"method": "r²SCAN+U", "program": "dft", "energy_above_hull_meV_per_atom": 94, "magnetic_order": "ferromagnetic"}, "notes_on_the_results": {"notes": ["Every transition is moved up by 1.39 eV, which makes the least direct gap 2.19 eV, as in HSE06. The band gap in HSE06 is 1.81 eV, and without a phonon or the flip of a spin nothing is absorbed between the two.", "The transition across r²SCAN+U's least direct gap, at the zone-boundary point k = (0.5, 0.5, 0), is forbidden or nearly so: its Kane energy 2|p|²/m is under 0.01 eV. The first transition at that point whose mean Kane energy is 1 eV or more lies 2.52 eV higher.", "The polarisations' onsets lie close together: their spread, from where one reaches 1 per μm to where all do, is 0.04 eV.", "Up to 9 eV, the mean ε₂, smoothed by 0.1 eV, has peaks of 2.3 at 2.4 eV, 4.5 at 4.8 eV and 3.1 at 6.9 eV.", "The mean index doesn't rise from 656 nm to 486, where it is 2.42 and 2.08, so it has no Abbe number.", "Sunlight (AM1.5G) offers 19.3 mA/cm² above the band gap of 1.81 eV, of which a film 500 nm thick on a mirror, with no reflection at its front, absorbs 9.9 by direct transitions. With only the radiative loss of a perfect absorber with that gap, a film's efficiency would be 13.6%. That is as uncertain as the absorption near the edge.", "The shift exceeds the gap that it corrects, so the strength of the absorption near the edge is uncertain. Where that absorption is strong, the index is uncertain too, even at long wavelengths. In a magnet one shift for all transitions is crude, and those within an ion's own shell, which colour many such crystals, are missing. With Pu, spin–orbit coupling could lower the edge by anything from almost nothing to about 1.2 eV, and no value from this spectrum is corrected for that. If p, d or f levels of Pu form a band edge, spin–orbit coupling mixes them, which can brighten a weak or forbidden transition, though not one that parity forbids. r²SCAN+U misplaces the f levels of Pu, so the transitions from or to them are unreliable.", "The remaining notes are on the crystal's structure and ground state.", "The ground state's moments on plutonium are the spins alone, without the orbital moments that spin–orbit coupling brings. The real moments on plutonium, and their order, may be quite different, or they may vanish."]}, "run_times": {"this_property": ["HSE06 single point with band energies, 2 runs (16 atoms, 30 k-points, bands at 5 k-points, spin-polarised): 7.7 to 8.3 min each on 16 vCPUs (Intel Xeon).", "PBEsol+U single point, 2 runs (16 atoms, 12 k-points, spin-polarised): 7 to 30 s each on 4 vCPUs.", "PBEsol+U search for the lowest filling of the orbitals (16 atoms, 12 k-points, spin-polarised, light settings): 95 s on 4 vCPUs (Intel Xeon).", "r²SCAN+U single point with independent-particle optics, 2 runs (16 atoms, 160 k-points, spin-polarised): 1.9 min (1 k-point for the optics, 66 empty bands) and 12 min (98 empty bands, k·p interpolation between the k-points) on 16 vCPUs.", "Together these used 8.1 vCPU-hours."]}}